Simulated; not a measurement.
{"formula": "Ce2Rh6P", "space_group": "Fm-3m", "property": "optical response and colour of a metal", "method": {"name": "r²SCAN", "program": "dft", "known_error": "In our tests on 21 metals, its reflectance near 633 nm missed the measured one by 4 percentage points in the median, but by 19 to 28 in copper, TiN and AuAl₂, and in an earlier test by 38 in VN."}, "notes": ["The spectrum is that of independent particles, without local fields or spin–orbit coupling. The free electrons' damping isn't calculated, but taken as 0.1 eV. The transitions between bands are smeared by 0.1 eV, and their lifetimes, which would smooth peaks and dips, are left out.", "A reflectance is a flat surface's at normal incidence, and the colour is that of its mirror reflection in daylight. They and ε are means over polarisations. The film is free-standing and has that mean ε, and the sunlight is AM1.5G. The sphere is far smaller than the wavelength, and a value for a range is a mean over photon energy. The dip is the lowest clear local minimum from 390 to 750 nm, and its place is only rough.", "Correlation, which makes the electrons of a narrow f band heavier, is left out, so the real plasma energies are probably lower. r²SCAN misplaces the f levels of Ce, so the transitions from or to them are unreliable.", "The lowest plasmon is taken as the first energy at which ε₁ rises through zero with an ε₂ under 2, or under 5 if that zero is sharp. The strongest peak of energy loss can lie far higher. Over 8 eV ε₁ often grazes zero, so the plasmon can be many eV wide, and another zero could have counted. Its energy hasn't been tested against measurement.", "The remaining notes are on the crystal's structure and ground state.", "r²SCAN leaves the 4f electron of trivalent Ce at the Fermi level, which can make an insulator a metal. A partly filled 4f shell has several states in r²SCAN, and a calculation can end in one that is up to 0.1 eV per atom above the lowest."], "values": {"unscreened_plasma_energy_of_free_electrons_eV": 2.95, "lowest_plasmon_eV": 12.02, "interband_onset_eV": null, "reflectance_percent": {"450 nm": 56, "550 nm": 56, "633 nm": 49, "650 nm": 49}, "permittivity_at_633_nm": {"ε1": 15, "ε2": 21}, "dip_in_reflectance": {"wavelength_nm": 670, "reflectance_percent": 48}, "interband_ε2": {"0.5 eV": 61, "0.75 eV": 48, "1 eV": 32, "1.25 eV": 22, "1.5 eV": 23, "2 eV": 22, "3 eV": 21, "5 eV": 13}, "colour_CIELAB": {"L*": 79, "a*": -3, "b*": -1, "C*": 3}, "sunlight_absorbed_by_an_opaque_piece_percent": 45, "daylight_through_a_10_nm_film_percent": 15, "absorption_of_a_small_sphere_in_water_um2_per_um3": {"400 to 700 nm": 9.2, "700 to 1350 nm": 4.7}, "mean_interband_ε2_from_800_to_2500_nm": 36}, "structure": {"cell": {"a": 8.408}, "sites": [["Ce", "8c", 0.25, 0.25, 0.25], ["Rh", "24e", 0.2655, 0, 0], ["P", "4a", 0, 0, 0]], "relaxed_in": "r²SCAN", "starting_structure": "a calculated one from the Alexandria database"}, "ground_state": {"method": "r²SCAN", "program": "dft", "energy_above_hull_meV_per_atom": 0, "magnetic_order": "none"}, "notes_on_the_results": {"notes": ["The mean ε₁ first rises through zero at 0.37 eV, but with an ε₂ of 71 that is too damped to count as a plasmon. The lowest zero that is sharp, or has little loss, is the plasmon at 12.02 eV.", "Up to 8 eV, the mean ε₂ of the transitions between bands has a local peak of 29 at 2.3 eV. It is already over 1 at 0.3 eV, the lowest energy that is looked at, so no onset is given. A clear window, in which it stays under 1 just above the plasmon, is looked for only where the plasmon lies under 5 eV.", "The absorption of a small sphere of it in water has no strong, clear peak between 0.5 and 5 eV, but rises to 41 μm² per μm³ by 5 eV. The sphere's plasmon needs ε₁ near −3.5 and a small ε₂."]}, "run_times": {"this_property": ["r²SCAN single point with independent-particle optics (9 atoms, 432 k-points, 165 bands, k·p interpolation between the k-points): 2.2 min on 4 vCPUs (Intel Xeon)."]}}